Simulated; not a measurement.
{"formula": "Fe2Co", "space_group": "P-3m1", "property": "magnetic ground state among collinear orders", "method": {"name": "r²SCAN", "program": "dft", "known_error": "On metals of V to Ni other than oxides and halides in our tests, it told rightly whether a magnet has a net moment or is an antiferromagnet in 82 of 96, made strong magnets' net moments 14% too large on average, and gave moments to 13 of 22 that have no magnetic order. Its competing phases and elements may have used any of our builds. Put on one zero, their energies agreed within 0.13 meV per atom in nine of ten, but about one magnetic run in fifty ended in another state."}, "notes": ["The moments are spins alone, and a site's is that within a sphere whose radius is about 0.4 of its atom's shortest bond.", "Moments that are too large can reverse the polarisation's sign, as they do in iron.", "r²SCAN puts the magnetic metals Cr, Fe and Co too low in energy beside many of their compounds, so one that has been made can seem unstable, most of all where that element is among its competing phases.", "In our tests r²SCAN made most magnetic metals' net moments too large, a few by over half. A weak moment can be several times too large, and even a large one may not be real."], "caution": "Some of these results are doubtful; see the notes after them.", "values": {"magnetic_order": "ferromagnetic", "kind_of_order_is_decided_in_this_method": true, "net_moment_μB_per_formula_unit": 7.32, "magnetisation_T": 2.48, "site_moments_μB": {"Fe": 2.84, "Co": 2.03}, "spin_polarisation_at_fermi_level_percent": -26, "list_of_orders": [{"order": "parallel spins", "energy_meV_per_magnetic_atom": 0}, {"order": "spins opposed in 1/6 of the Co–Fe pairs at 2.45 Å and half of the Fe–Fe pairs at 2.46 Å", "energy_meV_per_magnetic_atom": 242}, {"order": "spins opposed in 1/3 of the Co–Fe pairs at 2.45 Å and none of the Fe–Fe pairs at 2.46 Å", "energy_meV_per_magnetic_atom": 293}, {"order": "Co opposed to Fe (spins opposed in all of the Co–Fe pairs at 2.45 Å and none of the Fe–Fe pairs at 2.46 Å) (1.3 μB on Co)", "energy_meV_per_magnetic_atom": 488}]}, "measured": ["Measured on Fe2Co (phase not stated): saturation magnetisation 2.43 T (298 K, saturation induction, approximate composition)."], "structure": {"cell": {"a": 4.008, "c": 2.471}, "sites": [["Fe", "2d", "1/3", "2/3", 0.3215], ["Co", "1a", 0, 0, 0]], "relaxed_in": "r²SCAN", "starting_structure": "a calculated one from the Alexandria database"}, "ground_state": {"method": "r²SCAN", "program": "dft", "energy_above_hull_meV_per_atom": 49}, "notes_on_the_results": {"notes": ["By their coarse meshes of k-points, the list's energies can be several meV off.", "The polarisation is averaged over about 0.1 eV, and is negative since it favours the minority spin.", "Another structure of this formula, one from Alexandria in space group Cmmm, lies 47 meV per atom below the crystal.", "This is the lowest state found from 13 collinear starts. The list's distances and energies, per Fe or Co atom, are from rougher runs with fewer k-points, on the structure relaxed from parallel spins. With the two compared states relaxed and with the full k-points, the best other state of this shape (spins opposed in 1/3 of the Co–Fe pairs at 2.45 Å and none of Fe–Fe at 2.46 Å) lies 270 meV per Fe or Co atom higher. An order that turns over less often, as with two layers up and two down, or unevenly, as with one spin in four, lies closer to parallel spins, at +224 meV per Fe or Co atom with the full k-points, but isn't counted as the best other state. The list leaves out further states, from +382 up."]}}